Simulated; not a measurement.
{"formula": "LiCa4B3N6", "space_group": "Im-3m", "property": "surface energy and band edges", "of": {"face": "(1 1 0)", "terminations": ["LiCa2BN2, with 2 N at 1.56 Å beneath it as cut", "2 N, with Ca2B2 at 0.94 Å beneath it as cut"]}, "method": {"name": "r²SCAN on a slab", "program": "dft"}, "notes": ["The cut breaks 16.9 Ca–N (2.54 Å) and 5.6 Li–N (2.21 Å) bonds per nm², for the two new faces together.", "The slab's two sides differ, so its energy and stress are their means, and any pair of numbers is in the order of the terminations.", "The slab is bare and stoichiometric. A learned potential (PET-OMat) chose its cut.", "The remaining notes are on the crystal's structure and ground state.", "The gap in r²SCAN is typically 20 to 30% too narrow, by our tests."], "caution": "Some of these results are doubtful; see the notes after them.", "values": {"mean_surface_energy_J_per_m2": null, "ionisation_energy_eV": null, "electron_affinity_eV": null}, "structure": {"cell": {"a": 7.085}, "sites": [["Li", "2a", 0, 0, 0], ["Ca", "8c", 0.25, 0.25, 0.25], ["B", "6b", 0, 0.5, 0.5], ["N", "12e", 0.312, 0, 0]], "relaxed_in": "r²SCAN", "starting_structure": "a measured one from the Crystallography Open Database", "slab": {"atoms": 56, "thickness_A": 20.0, "surface_cell": {"a": 6.14, "b": 6.14, "gamma": 109.5}}}, "ground_state": {"method": "r²SCAN", "program": "dft", "energy_above_hull_meV_per_atom": 0, "magnetic_order": "none"}, "notes_on_the_results": {"notes": ["As cut, the slab has an electric field inside, from a polar cut or from charge that passes between its sides, and it wasn't relaxed. Another termination of this face needn't have one. Such a field tilts a slab's levels, and makes its energy depend on its thickness. So its figures are unreliable, and none is given as a value."], "on_the_method": {"known_error": "None applies, since it gives no value."}}, "run_times": {"this_property": ["The learned potential PET-OMat, first guess at the structure, which DFT may not use (14 atoms): 8 s on 4 vCPUs (AMD EPYC).", "The learned potential PET-OMat, screening and relaxations of candidate slabs, 5 runs (at most 128 atoms): from 2.9 min (1 face) to 5.6 min (8 faces) on 16 vCPUs, summing to 20 min.", "r²SCAN single point, 12 runs: from 15 s (70 atoms, 9 k-points, cell with vacuum) to 6.8 min (112 atoms, 64 k-points, cell with vacuum) on 16 vCPUs, summing to 23 min.", "r²SCAN single point, 5 runs: from 6 s (14 atoms, 80 k-points) to 24 s (42 atoms, 9 k-points, cell with vacuum) on 4 vCPUs (AMD EPYC), summing to 85 s.", "r²SCAN single point, 4 runs (14 atoms): from 4 s (63 k-points) to 2.6 min (1,260 k-points) on 4 vCPUs, summing to 3.9 min.", "r²SCAN single point (14 atoms, 1,242 k-points): 45 s on 16 vCPUs (AMD EPYC).", "r²SCAN relaxation in a fixed cell, 4 runs (9 k-points, cell with vacuum): from 17 s (42 atoms, 5 steps) to 2.0 min (112 atoms, 8 steps) on 16 vCPUs (AMD EPYC), summing to 3.4 min.", "r²SCAN single point with band energies, 2 runs (9 k-points, cell with vacuum): 29 s (70 atoms, bands at 10 k-points) and 1.9 min (112 atoms, bands at 15 k-points) on 16 vCPUs (AMD EPYC).", "r²SCAN single point with band energies, 2 runs (14 atoms, bands at 1 k-point): 4 s (4×4×4 k-mesh) and 4 s (32 k-points) on 4 vCPUs (AMD EPYC).", "HSE06 single point with band energies (14 atoms, 4×4×4 k-mesh, bands at 1 k-point): 10 s on 16 vCPUs (AMD EPYC).", "HSE06 single point (42 atoms, 4 k-points, cell with vacuum): 23 s on 16 vCPUs (AMD EPYC).", "Together these used 14 vCPU-hours.", "These runs were for 5 cuts of its faces together."]}}